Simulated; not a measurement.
{"material": "amorphous Si₄₅H₃₉C₁₆ at 2.186 g/cm³", "nominal_atomic_percent": {"C": 16.0, "H": 39.0, "Si": 45.0}, "how_its_cells_were_made": "Learned potentials (NEPs) cooled 6 melts of about 138 atoms (starting temperature 3000 to 3300 K) at 6.7 to 7.1 K/ps, at the stated density. Of several coolings of each, the amorphous one of lowest energy was annealed by the learned potential PET-MAD. The amorphous ones were 6 from NEP89. VASP, in r²SCAN+rVV10 without spin, then relaxed each glass's atoms at 0 K. Springs hindered gas molecules from forming while it was hot. The density is an input. So fast a quench leaves far more dangling bonds than a real film has, and the composition may really crystallise or unmix.", "caution": "Some of these results are doubtful; see the notes after them.", "remarks": ["Some of these results are doubtful; see the notes after them."], "cell": "Number 5 of 6. One cell's values scatter about the glass's.", "atoms_in_the_cell": {"C": 23, "H": 54, "Si": 63}, "structure": {"method": "A learned potential's quench, last relaxed in r²SCAN+rVV10 by our DFT code.", "cubic_cell_side_angstrom": 11.684, "positions_angstrom": {"C": [[5.06, 9.49, 0.08], [10.77, 10.65, 6.34], [4.36, 11.64, 3.6], [3.6, 11.64, 2.27], [8.82, 9.78, 11.24], [9.84, 8.67, 8.54], [6.6, 8.55, 7.58], [8.59, 8.09, 4.9], [1.06, 8.68, 5.24], [7.07, 11.64, 1.0], [6.06, 8.3, 8.97], [3.56, 9.84, 8.96], [2.07, 9.78, 5.51], [5.42, 9.97, 5.79], [9.03, 8.93, 1.95], [0.7, 10.29, 10.48], [6.29, 9.13, 2.94], [6.2, 11.19, 9.63], [1.89, 10.8, 11.24], [5.59, 8.61, 6.43], [8.16, 8.94, 0.65], [0.38, 10.75, 7.11], [1.6, 11.01, 6.26]], "H": [[5.81, 0.1, 8.8], [9.83, 9.66, 1.83], [9.25, 7.88, 9.01], [2.76, 10.19, 11.07], [10.63, 8.99, 9.21], [2.41, 11.38, 6.89], [10.27, 8.31, 7.62], [9.22, 6.72, 6.9], [0.7, 10.63, 9.45], [11.09, 8.5, 0.35], [0.28, 11.59, 7.81], [4.42, 10.34, 0.32], [2.49, 10.08, 4.56], [4.75, 10.63, 6.35], [2.85, 9.05, 9.19], [1.62, 7.82, 4.87], [2.89, 9.31, 6.07], [7.75, 10.89, 7.3], [5.94, 7.91, 5.66], [11.41, 3.0, 2.6], [3.66, 0.08, 4.44], [3.07, 10.8, 9.06], [9.64, 7.84, 4.77], [0.54, 8.35, 6.14], [7.3, 7.74, 7.37], [7.2, 10.9, 9.32], [0.69, 9.2, 10.44], [11.45, 10.61, 10.95], [11.11, 6.64, 4.09], [0.54, 9.85, 7.7], [1.39, 0.15, 5.56], [9.56, 7.98, 2.09], [6.39, 10.47, 5.8], [9.84, 9.44, 11.05], [10.6, 9.66, 5.92], [7.19, 9.47, 7.58], [3.84, 9.0, 3.78], [3.82, 9.72, 7.91], [9.18, 9.51, 8.32], [6.91, 7.98, 9.58], [10.19, 11.21, 9.29], [3.36, 10.62, 1.95], [8.47, 8.54, 5.88], [3.88, 0.56, 7.94], [5.38, 7.44, 8.91], [4.18, 0.43, 1.47], [0.33, 8.94, 4.48], [4.62, 8.2, 6.73], [8.02, 7.15, 4.89], [9.94, 10.81, 7.02], [8.29, 9.69, 10.3], [11.59, 9.99, 2.62], [1.88, 9.39, 2.68], [1.68, 10.76, 0.63]], "Si": [[4.99, 9.93, 4.0], [2.17, 0.94, 10.79], [9.97, 5.47, 7.15], [10.35, 0.99, 9.42], [10.86, 5.57, 1.29], [0.41, 7.43, 0.56], [6.09, 1.74, 6.02], [7.35, 1.08, 2.52], [8.38, 3.61, 11.49], [0.01, 11.43, 2.97], [4.21, 7.99, 0.83], [1.99, 0.88, 2.57], [2.3, 6.63, 7.6], [11.04, 5.8, 9.36], [5.94, 5.6, 6.8], [0.27, 3.45, 3.89], [8.31, 3.98, 7.96], [0.76, 4.1, 0.51], [5.48, 1.47, 3.84], [3.72, 5.28, 6.27], [5.18, 9.66, 9.87], [0.75, 1.91, 9.18], [0.63, 5.34, 6.68], [6.36, 4.38, 0.64], [10.49, 0.95, 1.37], [0.7, 2.98, 7.07], [1.33, 7.0, 10.01], [4.33, 1.9, 7.47], [3.58, 6.36, 10.99], [2.38, 6.17, 3.02], [10.57, 0.15, 4.89], [4.29, 1.9, 11.06], [9.48, 5.67, 11.11], [4.64, 3.33, 9.25], [7.37, 5.85, 2.1], [9.3, 4.78, 2.91], [6.32, 0.69, 11.08], [2.77, 5.02, 1.02], [8.79, 11.61, 0.1], [8.06, 9.26, 3.55], [4.41, 3.48, 3.37], [7.08, 3.82, 5.92], [5.97, 6.05, 10.82], [4.38, 3.38, 1.12], [5.67, 7.31, 2.7], [6.55, 9.82, 1.17], [10.74, 2.36, 5.55], [2.86, 4.92, 9.15], [8.42, 11.49, 4.21], [0.88, 1.86, 0.77], [9.02, 1.83, 7.81], [8.2, 1.77, 10.13], [0.8, 4.1, 9.91], [2.83, 3.03, 6.21], [7.81, 7.11, 0.17], [2.39, 2.62, 4.01], [9.24, 4.14, 5.17], [2.15, 8.17, 1.91], [7.84, 0.39, 6.43], [6.37, 4.82, 8.92], [8.96, 2.67, 1.88], [0.53, 5.67, 4.33], [4.37, 5.79, 4.07]]}}, "density": {"method": "It's an input.", "g_per_cm3": 2.19}, "pressure": {"method": "The static pressure at that density, in r²SCAN+rVV10 by our DFT code.", "known_error": "It was within 1.5 GPa of VASP's in 19 films. It depends on the quench, and isn't a prediction of a deposited film's stress.", "gpa": 6.0}, "thermal_conductivity": {"method": "Calculated by the harmonic theory of Allen and Feldman, in r²SCAN+rVV10 without spin, by our plane-wave PAW DFT code. That relaxed the cell's atoms again at its volume, to 0.003 eV/Å, and found its force constants by perturbation theory, at 500 eV and the k-point (¼, ¼, ¼). They were interpolated to 4×4×4 wavevectors. The long-ranged forces of the Born charges are left out in this cell, where the filled and empty levels at that k-point, which may be a defect's, lie within 0.5 eV, and the levels there are smeared by 0.05 eV. A mode's diffusivity sums its couplings to the others by the heat flux, and we gave that sum's delta function a Gaussian's standard deviation of 1.2 meV, which is four spacings of the lower half of the modes. The modes have Bose–Einstein statistics, and the structure is frozen at every temperature. Anharmonicity, the long free paths of sound waves, any electrons' heat and a film's interfaces are left out.", "known_error": "It failed its check, and can read far too low. For 17 films of silicon nitride, silicon and carbon at room temperature, it gave a median 0.7 of the measured value, and 0.4 to 1.0 for eight in ten. It told them apart no better than one constant does. Hydrogenated silicon came out at a third of the measured value, and a bulk diamond-like carbon at under a tenth. Three carbon films read 0.8 to 1.5 at room temperature, and 0.4 to 0.9 at 100 K.", "at_300_k_w_per_m_k": 0.598, "along_x_y_and_z_at_300_k_w_per_m_k": [0.619, 0.551, 0.623], "by_temperature_w_per_m_k": {"100 K": 0.357, "150 K": 0.467, "200 K": 0.532, "250 K": 0.572, "300 K": 0.598, "400 K": 0.629, "500 K": 0.645, "600 K": 0.655}}, "notes_on_the_results": {"caution": ["Some or all of this glass's cells have partly unmixed, into domains about as wide as a cell. So the values can depend on the cell's size, and needn't be a uniform glass's."], "remarks": ["The cells together hold free molecules, which a real film might lose: 3 C2H6, 1 C3H8, 3 CH4."]}, "run_times": ["r²SCAN+rVV10 relaxation, perturbation theory and Allen–Feldman sums in our DFT code (140 atoms): 1,565 s on 16 vCPUs (AMD EPYC)."]}